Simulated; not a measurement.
{"formula": "AgCuHgSnTe4", "space_group": "I-4", "property": "lattice thermal conductivity", "of": {"temperature_K": 300}, "method": {"name": "the phonons' Boltzmann equation with three-phonon, four-phonon and isotope scattering but none by electrons, and wave-like tunnelling between branches, on forces from r²SCAN+rVV10", "program": "The DFT code, phono3py 4.13 and FourPhonon 1.3, with our own scripts for the force constants", "known_error": "In our test of r²SCAN near 300 K on 7 crystals with such strongly damped phonons, it was typically a factor of 1.4 from the measured value, and mostly too low. None of those was a metal or a magnet, or held hydrogen."}, "notes": ["Ag and Cu are ordered here on sites with like surroundings, over which a real sample may mix them at random. The conductivity is the ordered model's. Scattering by disorder is left out, so the disordered alloy's may be several times lower, above all where it mixes unlike masses.", "The conductivity is a mean over directions, for the perfect lattice as it is at 0 K, whether or not that survives to this temperature.", "The force constants were fitted to the forces in 178 randomly displaced supercells, without the long-range forces of Born charges, which need a gap.", "The strongest bonds set the cubic forces' share, which says little of a loosely held atom.", "The carriers' medians are weighted by the heat that each mode carries, and that of the free path needn't be the product of the other two. These medians follow whichever modes still carry the heat, so more scattering can raise them.", "Branches are counted from the lowest at each wavevector.", "The phonons' mesh has 1,210 wavevectors, and a listed mode's share of the heat is that of all its equivalent wavevectors together. The modes nearest Γ also stand for the longer waves that the mesh misses, so their shares, and those of the lowest frequencies, depend on the mesh. The four-phonon rates are sampled at random, so the lifetime and share of a mode that is scattered mostly that way can be far off.", "Tunnelling between branches is in the conductivity, and is left out of the shares of the heat and of the medians.", "The grains' walls are taken to scatter every phonon. The values by axis within one grain have the bulk crystal's tunnelling.", "The heat capacity and the diffusivity too are the vibrations' alone.", "The supercells' electrons are smeared by 0.2 eV, which weakens any anomaly that comes from the Fermi surface.", "Wavevectors q are in the reciprocal axes of the conventional cell.", "The values leave out spin–orbit coupling.", "The remaining notes are on the crystal's structure and ground state.", "r²SCAN+rVV10 puts Cu's and Ag's filled d levels too high, so such a compound's gap is typically 0.6 to 1.1 eV too narrow, and can close."], "caution": "Some of these results are doubtful; see the notes after them.", "structure": {"cell": {"a": 6.367, "c": 12.411}, "sites": [["Ag", "2a", 0, 0, 0], ["Cu", "2b", 0, 0, 0.5], ["Hg", "2c", 0, 0.5, 0.25], ["Sn", "2d", 0, 0.5, 0.75], ["Te", "8g", 0.2331, 0.2397, 0.6133]], "relaxed_in": "r²SCAN+rVV10", "starting_structure": "a calculated one from the Open Quantum Materials Database"}, "values": {"conductivity_W_per_m_K": 1.4, "conductivity_by_axis_W_per_m_K": {"a": 1.4, "b": 1.4, "c": 1.3}, "isotopically_pure_conductivity_W_per_m_K": 1.4, "conductivity_in_100_nm_grains_W_per_m_K": 0.75, "conductivity_by_axis_within_one_100_nm_grain_W_per_m_K": {"a": 0.82, "b": 0.82, "c": 0.61}, "frequency_below_which_heat_is_carried_in_100_nm_grains_cm-1": {"50%": 25, "90%": 71}, "percent_of_heat_by_the_lowest_three_branches_in_100_nm_grains": 56, "lattice_thermal_diffusivity_mm2_per_s": 1.1, "isochoric_heat_capacity_MJ_per_m3_K": 1.28, "heat_carriers": {"median_free_path_nm": 100, "median_speed_km_per_s": 1.5, "median_lifetime_ps": 61, "percent_of_heat_capacity_that_carries_half_the_heat": 0.28}, "frequency_below_which_heat_is_carried_cm-1": {"50%": 16, "90%": 59}, "percent_of_heat_by_frequency_cm-1": {"0 to 10": 24, "10 to 20": 38, "20 to 30": 13, "30 to 40": 6, "40 to 50": 5, "50 to 60": 3, "60 to 70": 4, "70 to 80": 3, "over 80": 3}, "percent_of_heat_by_branch": {"1": 33, "2": 30, "3": 13, "4": 2, "5": 6, "6": 2, "7 to 24": 15}, "modes_that_carry_the_most_heat": [{"branch": 2, "at": "q = (1/11, 0, 0)", "equivalent_wavevectors": 4, "frequency_cm-1": 9, "speed_km_per_s": 1.7, "lifetime_ps": 360, "percent_of_heat": 7.4}, {"branch": 1, "at": "q = (1/11, 0, 0)", "equivalent_wavevectors": 4, "frequency_cm-1": 8, "speed_km_per_s": 1.7, "lifetime_ps": 240, "percent_of_heat": 5.2}, {"branch": 3, "at": "q = (0, 0, 1/5)", "equivalent_wavevectors": 2, "frequency_cm-1": 16, "speed_km_per_s": 2.9, "lifetime_ps": 140, "percent_of_heat": 5.0}, {"branch": 3, "at": "q = (1/11, 0, 0)", "equivalent_wavevectors": 4, "frequency_cm-1": 15, "speed_km_per_s": 3.0, "lifetime_ps": 61, "percent_of_heat": 4.0}, {"branch": 2, "at": "q = (1/11, 0, 1/5)", "equivalent_wavevectors": 8, "frequency_cm-1": 13, "speed_km_per_s": 1.6, "lifetime_ps": 100, "percent_of_heat": 3.8}, {"branch": 1, "at": "q = (1/11, 0, 1/5)", "equivalent_wavevectors": 8, "frequency_cm-1": 8, "speed_km_per_s": 1.1, "lifetime_ps": 210, "percent_of_heat": 3.7}, {"branch": 2, "at": "q = (1/11, 1/11, 0)", "equivalent_wavevectors": 4, "frequency_cm-1": 12, "speed_km_per_s": 1.7, "lifetime_ps": 190, "percent_of_heat": 3.5}, {"branch": 2, "at": "q = (0, 0, 1/5)", "equivalent_wavevectors": 2, "frequency_cm-1": 10, "speed_km_per_s": 1.7, "lifetime_ps": 230, "percent_of_heat": 2.8}], "heat_capacity_weighted_anharmonic_linewidth_percent_of_frequency": 4.1, "cubic_forces_at_classical_thermal_displacements_percent_of_harmonic": 25, "four_phonon_percent_of_heat_carrying_phonons_scattering": 26, "tunnelling_percent_of_conductivity": 5}, "ground_state": {"method": "r²SCAN+rVV10", "program": "dft", "energy_above_hull_meV_per_atom": 10, "magnetic_order": "none"}, "notes_on_the_results": {"notes": ["In r²SCAN+rVV10 the crystal has no gap, or one of under 0.1 eV. Heat that electrons carry, which is most of a good metal's, is left out, and so is their scattering of phonons. In our test, InAs, InSb and black phosphorus, whose calculated gaps are under 0.1 eV, came within 13% of their measured conductivities. Cu, TiC and θ-TaN came within 15% of the lattice's part in published calculations that have that scattering, but W was 4 times as high. Al was about 2 to 3.5 times as high as published even without it. TiN, HfN, TaC and NbC, which were checked for their high values, were 4 to 9 times as high as published lattice parts.", "The conductivity would be 38% higher without four-phonon scattering, and unchanged in the relaxation-time approximation.", "Our own correction for the longest sound waves, which phono3py's mesh samples poorly, gives 17% of the conductivity.", "Tunnelling isn't calculated again for the mean values without four-phonon scattering, with one isotope of each element and in grains, but is held at 0.07 W/(m K).", "By the fitted force constants, the lowest optical mode at Γ is 26 cm⁻¹, moving the atoms mostly perpendicular to c, with 37% of its kinetic energy on Hg, 35% on Te and 21% on Ag; and the lowest mode of the waves that double the cell, at q = (1/2, 1/2, 0), is 24 cm⁻¹, moving the atoms mostly perpendicular to c, with 55% of its kinetic energy on Hg, 32% on Te and 10% on Sn. Under 40 cm⁻¹ the fit can be off by tens of cm⁻¹, and can hide a weak instability.", "At 300 K its phonons are strongly damped. Heat then also shifts their frequencies, which is left out, and can change the value by a third or more.", "A separate calculation of its harmonic spectrum, by frozen waves, found no imaginary mode at its own wavevectors."]}, "run_times": {"this_property": ["Drawing of randomly displaced supercells: 2 s on 4 vCPUs (AMD EPYC).", "r²SCAN+rVV10 single point, 182 runs: from 13 s (32 atoms, 12 k-points) to 1.8 min (24 atoms, 75 k-points) on 16 vCPUs, summing to 91 min.", "phono3py and FourPhonon, phonon Boltzmann transport with three-phonon scattering and randomly sampled four-phonon processes, after a fit of force constants to given forces (8 atoms, 1,210 three-phonon q-points): 3.0 min on 16 vCPUs (AMD EPYC).", "Together these used 25 vCPU-hours."]}}